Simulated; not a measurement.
{"formula": "WFe5Pt6", "space_group": "Cmmm", "property": "relaxed structure and formation energy", "method": {"name": "r²SCAN", "program": "our DFT code", "known_error": "On magnetic metals in our tests, it missed measured formation enthalpies by 0.08 eV per atom and volumes by 2% on average. Its competing phases and elements may have used any of our builds. Put on one zero, their energies agreed within 0.13 meV per atom in nine of ten, but about one magnetic run in fifty ended in another state."}, "notes": ["A learned potential took the relaxation's first steps, and DFT finished it. No distortion of lower symmetry was looked for, except any that an order of spins or orbitals brings, so the crystal may be unstable against one.", "The values with spin–orbit coupling rest on a further run, with no atom moved and the spins started along c. All the others leave it out. In our tests on six compounds, our DFT code and VASP differed by 0.01 eV per atom on average in the coupling's effect on the formation energy.", "The hull is built from a list of measured and predicted phases of these elements, in the same method. Most of those were relaxed by a learned potential and then loosely by DFT, which in a few left the potential's cell as it was.", "In our tests the cohesive energies of 22 transition metals missed by 0.4 eV per atom on average, and a compound carries its elements' errors in proportion.", "The states at the Fermi level are averaged over about 0.1 eV.", "A label such as Fe1 counts that element's sites, in the structure's order.", "The formation energy is relative to bcc W, ferromagnetic bcc Fe and fcc Pt.", "Our list of phases has no other structure of this formula, so none was compared.", "r²SCAN puts the magnetic metals Cr, Fe and Co too low in energy beside many of their compounds, so one that has been made can seem unstable, most of all where that element is among its competing phases. In our tests, the formation energies of CoSb, Co₂P, Zr₂Co, HfCo₂, FeGe, FeSi and Cr₃Si lay about 0.1 to 0.2 eV per atom above measured ones, but those of Pt's alloys with Cr or Fe (CrPt₃, FePt, FePt₃ and Fe₃Pt) lay about as far below.", "r²SCAN can give a metal moments that are too large, or that the real one lacks, and can choose the wrong order."], "values": {"formation_energy_eV_per_atom": -0.301, "energy_above_hull_meV_per_atom": 27, "cohesive_energy_eV_per_atom": 5.75, "band_gap_eV": 0.0, "states_at_fermi_level_per_eV_per_atom": 0.54, "unenhanced_sommerfeld_coefficient_mJ_per_K2_per_mol_of_atoms": 1.27, "density_g_per_cm3": 16.01, "volume_Å3_per_atom": 14.12, "magnetic_order": "ferrimagnetic", "kind_of_order_is_decided_in_this_method": true, "net_moment_μB_per_formula_unit": 16.09, "formation_energy_with_spin_orbit_eV_per_atom": -0.288, "band_gap_with_spin_orbit_eV": 0.0, "states_at_fermi_level_with_spin_orbit_per_eV_per_atom": 0.53, "dimensions_of_bonding": 3, "is_polar": false, "nearest_neighbours_Å": {"Fe–Pt": 2.7, "W–Pt": 2.7}, "neighbours": {"W": "8 Pt (4 at 2.70 and 4 at 2.71 Å) and 4 Fe at 2.72 Å [cuboctahedron]", "Fe1": "8 Pt (4 at 2.71 and 4 at 2.72 Å) and 4 Fe at 2.71 Å [cuboctahedron]", "Fe2": "8 Pt (2 at 2.70 and 6 at 2.71 Å), 2 W at 2.72 Å and 2 Fe at 2.73 Å [cuboctahedron]", "Fe3": "8 Pt (4 at 2.70, 2 at 2.71 and 2 at 2.72 Å) and 4 Fe (2 at 2.71 and 2 at 2.74 Å) [cuboctahedron]", "Pt1": "6 Fe (2 at 2.70, 2 at 2.71 and 2 at 2.72 Å), 2 W at 2.70 Å and 4 Pt at 2.72 Å [cuboctahedron]", "Pt2": "7 Fe (2 at 2.70, 4 at 2.71 and 1 at 2.72 Å), 1 W at 2.71 Å and 4 Pt at 2.72 Å [cuboctahedron]"}, "shortest_distances_of_other_pairs_Å": {"W–W": 3.85}, "lowest_mixture_of_other_formulas": [{"formula": "FePt", "space_group": "P4/mmm", "share_of_atoms": 0.833, "formation_energy_eV_per_atom": -0.341, "structure_is_from": "the Materials Project"}, {"formula": "WPt2", "space_group": "Immm", "share_of_atoms": 0.125, "formation_energy_eV_per_atom": -0.348, "structure_is_from": "the Materials Project"}, {"formula": "W", "share_of_atoms": 0.042}], "energy_above_that_mixture_meV_per_atom": 27}, "structure": {"cell": {"a": 3.847, "b": 11.558, "c": 7.62}, "sites": [["W", "2a", 0, 0, 0], ["Fe", "2d", 0, 0, 0.5], ["Fe", "4i", 0, 0.3336, 0], ["Fe", "4j", 0, 0.3347, 0.5], ["Pt", "4l", 0, 0.5, 0.2481], ["Pt", "8n", 0, 0.167, 0.2504]], "relaxed_in": "r²SCAN", "before_relaxation": {"source": "a calculated one from the Alexandria database", "space_group": "Cmmm", "cell": {"a": 3.856, "b": 11.577, "c": 7.668}, "sites": [["W", "2a", 0, 0, 0], ["Fe", "2d", 0, 0, 0.5], ["Fe", "4i", 0, 0.3343, 0], ["Fe", "4j", 0, 0.3348, 0.5], ["Pt", "4l", 0, 0.5, 0.2488], ["Pt", "8n", 0, 0.1673, 0.2509]]}}, "run_times": {"relaxation_and_ground_state": ["The learned potential PET-OMat, first guess at the structure, which DFT may not use (12 atoms): 10 s on 4 vCPUs (AMD EPYC).", "Our DFT code, r²SCAN single point (12 atoms, 48 k-points, spin-polarised): 20 s on 4 vCPUs (AMD EPYC).", "Our DFT code, r²SCAN single point (12 atoms, 300 k-points, spin-polarised, light settings): 28 s on 16 vCPUs (AMD EPYC).", "Our DFT code, r²SCAN single point (24 atoms, 150 k-points, spin-polarised, light settings): 3.2 min on 32 vCPUs (AMD EPYC).", "Our DFT code, r²SCAN relaxation, 4 runs (spin-polarised): from 21 s (12 atoms, 240 k-points, 5 steps) to 94 s (24 atoms, 120 k-points, 7 steps) on 16 vCPUs (AMD EPYC), summing to 4.0 min.", "Our DFT code, r²SCAN single point (12 atoms, 300 k-points, light settings): 17 s on 4 vCPUs (AMD EPYC).", "Our DFT code, r²SCAN single point, 30 runs (spin-polarised): from 7 s (12 atoms, 300 k-points, light settings) to 78 s (24 atoms, 300 k-points) on 16 vCPUs, summing to 14 min.", "Our DFT code, r²SCAN single point, with its SCF unconverged (24 atoms, 150 k-points, spin-polarised, light settings): 4.4 min on 16 vCPUs (AMD EPYC).", "Our DFT code, r²SCAN single point with band energies (12 atoms, 600 k-points, bands at 204 k-points, spin-polarised): 37 s on 16 vCPUs (AMD EPYC).", "Our DFT code, r²SCAN single point with density of states (12 atoms, 108 k-points, 864-point k-mesh for the density of states, spin-polarised): 25 s on 16 vCPUs (AMD EPYC).", "Our DFT code, r²SCAN+SOC single point with density of states (12 atoms, 108 k-points, 864-point k-mesh for the density of states): 50 s on 16 vCPUs (AMD EPYC).", "Together these used 8.3 vCPU-hours."]}}